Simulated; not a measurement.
{"step": "Ru(dmbd)(CO)3* → Ru(CO)3* + dmbd*", "abbreviations": {"dmbd": "2,3-dimethylbutadiene, C6H10"}, "face": "Ru(0001)", "about": "Part of a network of reactions for the thermal atomic layer deposition of Ru on itself. The slab was cut from the crystal at rev-vdW-DF2's lattice (a = 2.711, c = 4.276 Å), and is 6.4 Å thick, with its lowest 50% of atoms held. In rev-vdW-DF2's tests of this slab with Cl, CO and an adatom, a finer k-mesh than the energies' moved an energy of adsorption by up to 0.01 eV (0.5%), a wider cell (where the site was the same) by 0.01 eV (0.6%), and more held layers by 0.07 eV (3.3%), where the percentages are of those energies' mean size.", "method": "Plane-wave PAW DFT in our DFT code. rev-vdW-DF2 made the structures and vibrations, from starts that learned potentials proposed, and r²SCAN+rVV10, optB88-vdW and RPBE are single points on those structures. optB88-vdW is close kin to rev-vdW-DF2, so their agreement shows little, and RPBE has no dispersion, so it binds large fragments too weakly. A star marks what is adsorbed. Each fragment is alone in its cell on a clean face, where a film that grows is crowded and rough. Energies are electronic, with no zero-point energy unless they say so. The slab is Ru100, with its lowest 50 atoms held, in a cell of 1.59 nm² by 25 Å, with a dipole correction. Its k-mesh is 2×2 shifted for structures and 3×3 shifted for energies, which are extrapolated from a Gaussian smearing of 0.2 eV. Each energy had a search for lower electronic states. rev-vdW-DF2's also tested for a magnet, and the other methods have spin only where it found one. Wavenumbers are with the slab held still, so by the reduced mass the stretch of a bond to one of its atoms is too low, by up to about half where that atom is much the lighter. Reactants and products are each at their lowest found, and apart, from runs that aren't among those timed here. For a metal complex that any cycle doses, a whole silane, H2, O2, O3 and N2O, that is only among the forms in which it lands from the gas. Free molecules and solids were relaxed in rev-vdW-DF2 too, in cells and meshes of their own, and each method has one cutoff for them and the slab. Atoms count as bonded within 1.22 times the sum of their covalent radii plus 0.1 Å, and hollows of different stacking aren't told apart.", "search": "The learned potential PET-MAD began 64 scans, and refined the lowest, which it also tried at 24 other places. Another learned potential climbed from 32 copies of the lowest tops. DFT tried 1 of the lowest paths, and a lower one may exist. Moves between sites and conformers are taken to be faster than the step. One calculator jumped between all these structures, which is the likely cause of any warning on its trajectory's energy.", "known_errors": ["Against 15 barriers of small molecules on Ru, Rh, Ir and NiAl, derived from measurements (three are those of functionals that match molecular beams, one of them RPBE), the mean absolute error was 0.41 eV (46% of the mean size) in rev-vdW-DF2, 0.50 (55%) in r²SCAN+rVV10, 0.35 (39%) in optB88-vdW and 0.16 (18%) in RPBE. On average rev-vdW-DF2 put the 7 from the gas 0.56 eV (77%) too low, the 5 splittings on the surface 0.29 eV (31%) too low and the 3 recombinations 0.28 eV (22%) too high. In rev-vdW-DF2, 29 differences between them of over 0.2 eV (0.87 on average) were 58% off, and 86% had the right sign. So rev-vdW-DF2 missed our pass mark (0.2 eV and 25%, with differences under 50% off and 85% right in sign). RPBE met it. Trends between faces are barely tested. No measured case had a halogen, a precursor or a large ligand, or was on Mo or a silicide.", "In all 26 whole reactions that were checked against tabulated enthalpies (of metal halides, carbonyls and RuO₄), all four methods put the way from the gaseous precursor to the film too far uphill, by a mean 1.6 to 1.9 eV a molecule (47% to 57% of the mean size). Their spread doesn't show this error, and how it's shared among the steps is unknown.", "A random 162 steps were searched again on PET-MAD alone, about three times as hard and from another seed. In rev-vdW-DF2 its top was over 0.1 eV lower (about 14% of a typical barrier) in 24, and that much higher in 11. Only 10 of the lower ones were converged saddles that lead to the products, and those were at most 0.5 eV lower.", "As a test of the program alone, VASP made r²SCAN+rVV10 single points on the same structures for 1099 steps of smaller fragments without spin. Its barriers differed from our DFT code's by a mean 0.004 eV (0.6% of their mean size), and by at most 0.03."], "outcome": "On the lowest proposed path DFT couldn't converge this step's saddle, so the barrier is only an estimate, which may be too high or too low. The top is no stationary point: DFT relaxed it with its reacting coordinates held where PET-MAD's path was highest, and with springs on any other bond within the adsorbate that was about to part. Its distances from the slab were held too, as a first relaxation slid away from that point or was otherwise unsound. ", "reaction_energy_eV": {"rev-vdW-DF2": -0.54, "r²SCAN+rVV10": -0.63, "optB88-vdW": -0.34, "RPBE": -0.5, "range": "0.29 eV, 58% of their mean size (0.29 eV without RPBE)", "signs": "agree"}, "in_rev-vdW-DF2": {"apart": {"Ru(dmbd)(CO)3*": "Ru to 3 Ru; C to 1 Ru (×2); C to 3 Ru; C to 2 Ru; O to 1 Ru", "Ru(CO)3*": "Ru to 3 Ru; C to 3 Ru; C to 1 Ru (×2)", "dmbd*": "C to 2 Ru; H to 1 Ru (×2); C to 1 Ru (×2); C to 3 Ru"}, "at_the_top": {"bonds_to_the_slab_Å": {"Ru1–Ru(s)": [2.62, 2.7, 2.93], "C18–Ru(s)": [2.05, 2.18, 2.37], "O19–Ru(s)": [2.26], "C20–Ru(s)": [2.08, 2.15, 2.23], "O21–Ru(s)": [2.16], "C22–Ru(s)": [2.16, 2.25, 2.28], "O23–Ru(s)": [2.19]}, "own_bonds_Å": {"Ru1–C2": 2.13, "Ru1–C5": 2.25, "C2–C5": 1.43, "C5–C6": 1.51, "C5–C10": 1.47, "C10–C11": 1.38, "C10–C14": 1.5, "Ru1–C18": 2.18, "C18–O19": 1.25, "Ru1–C20": 2.07, "C20–O21": 1.26, "Ru1–C22": 1.95, "C22–O23": 1.25}, "bader_charge_e": -1.47, "bader_charges_e": {"Ru1": 0.62, "C2": -0.15, "C5": -0.1, "C6": 0.04, "C10": -0.01, "C11": -0.1, "C14": 0.01, "C18": 0.41, "O19": -1.05, "C20": 0.34, "O21": -1.06, "C22": 0.4, "O23": -1.05}, "work_function_eV": {"clean": 5.29, "with_it": 4.89}, "d_band_centre_of_the_bonded_atoms_when_clean_eV": -1.46, "largest_move_of_a_slab_atom_Å": 0.21, "wavenumbers_cm-1": "83i 52 56 70 89 102 124 131 137 174 183 186 195 219 229 250 256 282 298 321 340 342 347 362 375 392 406 439 455 461 482 496 560 666 713 732 819 888 908 953 985 992 1010 1019 1171 1261 1327 1340 1351 1362 1367 1374 1401 1414 1429 1437 1456 1457 1509 2915 2933 2985 3004 3017 3023 3036 3049 3098 3134"}}, "notes": ["Whatever has over nine atoms other than H is in a wider cell than the rest. Each energy is taken against its own cell's clean slab."], "notes_on_the_results": {"doubts": ["Ru(dmbd)(CO)3* has a ligand that touches its Ru only by another atom than the usual C, which is 2.70 Å away.", "Ru(CO)3* has a ligand that touches its Ru only by another atom than the usual C, which is 2.60 Å away."]}, "run_times": ["a search for a fragment's poses with the learned potential PET-MAD (123 atoms): 978 s on 16 vCPUs (AMD EPYC).", "a search for a step's saddles with the learned potential PET-MAD, 2 runs (123 atoms): 2,233 to 5,069 s each on 16 vCPUs (AMD EPYC).", "rev-vdW-DF2 search for a saddle and its ends in our DFT code, with the learned potential PET-MAD choosing the steps (123 atoms): 9,356 s on 16 vCPUs (AMD EPYC).", "rev-vdW-DF2 relaxation of a slab in our DFT code (100 atoms): 82 s on 16 vCPUs (AMD EPYC).", "rev-vdW-DF2 single point on a slab in our DFT code, with a search for lower electronic states, 3 runs (100 to 123 atoms): 47 to 1,526 s each on 16 vCPUs (AMD EPYC).", "r²SCAN+rVV10 single point on a slab in our DFT code, with a search for lower electronic states, 2 runs (100 to 123 atoms): 266 to 523 s each on 16 vCPUs (AMD EPYC).", "optB88-vdW single point on a slab in our DFT code, with a search for lower electronic states, 2 runs (100 to 123 atoms): 78 to 155 s each on 16 vCPUs (AMD EPYC).", "RPBE single point on a slab in our DFT code, with a search for lower electronic states, 2 runs (100 to 123 atoms): 54 to 150 s each on 16 vCPUs (AMD EPYC).", "searches for saddles and their ends with a learned potential, and not DFT (123 atoms): 45 s on one shared H100.", "rev-vdW-DF2 relaxation of a held top in our DFT code, with the learned potential PET-MAD choosing the steps (123 atoms): 269 s on 16 vCPUs (AMD EPYC).", "rev-vdW-DF2 force constants of an adsorbate by finite differences in our DFT code, 4 runs (123 atoms): 1,460 to 1,935 s each on 16 vCPUs (AMD EPYC)."]}